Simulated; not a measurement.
{"formula": "Sc6O2N", "space_group": "R-3", "property": "orbital make-up of the electronic states", "method": {"name": "r²SCAN, with Löwdin's projections of the states", "program": "our DFT code", "known_error": "In our tests on 61 crystals, our DFT code and VASP agreed within 0.05 eV on a centre and 1 point on a share nine times in ten, but another choice of orbitals often changes a share by 10 to 60% of itself, and typically moves a centre by 0.1 eV, or by 0.3 for an early metal's d and 0.7 for a metal's p."}, "notes": ["Our DFT code projects the states on free atoms' orbitals, made orthogonal by Löwdin's method, and our own script averages over energy, so counts and shares are approximate.", "A shell's centre is the mean energy of the middle 80% of its filled states, over all its element's atoms, and its marks are the means around their 10% and 90% points. Its count includes its share of the bonds, so a formally empty shell has one too.", "What a shell has below the lowest energy that is counted, as in the 2s bands of N, O and F, is left out, so its count can be short.", "Energies are from the Fermi level, and states are counted down to −12 eV. A shell may have gaps between its marks, so its centre is a mean and needn't be a level. Weight in a distant band can pull a mark far out, and the centre too.", "Densities of states are of both spins, and are converged to about 5%, except beside narrow peaks and in dips. Those at the Fermi level are averaged over about 0.1 eV, so beside a steep edge they take in its tail.", "The rest of the states lies in shells that aren't named, such as most elements' outer s, or in no orbital, as between the atoms. Most metals' empty p shells aren't projected on, so their neighbours' counts and shares take in part of that weight.", "The d shell of Sc is wide enough to take in part of the neighbours' states, so its weight in the filled states and at the Fermi level can be too high."], "caution": "The crystal's structure or ground state is in some doubt; see the notes after the results.", "structure": {"cell": {"a": 5.559, "c": 15.983}, "sites": [["Sc", "18f", 0.0098, 0.3555, 0.5837], ["O", "6c", 0, 0, 0.1726], ["N", "3a", 0, 0, 0]], "relaxed_in": "r²SCAN", "starting_structure": "a calculated one from the Alexandria database"}, "values": {"filled_shells": {"Sc 3d": {"electrons_per_atom": 1.7, "centre_eV": -1.77, "lower_mark_eV": -6.2, "upper_mark_eV": -0.2}, "O 2p": {"electrons_per_atom": 5.0, "centre_eV": -6.35, "lower_mark_eV": -6.8, "upper_mark_eV": -5.2}, "N 2p": {"electrons_per_atom": 4.2, "centre_eV": -4.14, "lower_mark_eV": -5.0, "upper_mark_eV": -3.1}}, "states_at_the_fermi_level_per_eV_per_atom": 0.43, "mean_states_per_eV_per_atom_in_ranges_from_the_fermi_level": {"−1.5 to 0 eV": 0.64, "−0.3 to 0 eV": 0.5, "0 to 0.3 eV": 0.39, "0 to 1.5 eV": 0.59}, "shares_at_the_fermi_level_percent": {"Sc 3d": 89, "O 2p": 2, "N 2p": 1, "the rest": 8}, "states_at_the_fermi_level_per_eV_per_atom_of_its_element": {"Sc 3d": 0.58, "O 2p": 0.033, "N 2p": 0.028}}, "ground_state": {"method": "r²SCAN", "program": "our DFT code", "energy_above_hull_meV_per_atom": 101, "magnetic_order": "antiferromagnetic"}, "notes_on_the_results": {"notes": ["Within 1.5 eV of the Fermi level the density of states, per eV and atom and averaged over about 0.1 eV, is highest (1.13) at −0.70 eV. It stays above half of that from −0.97 to −0.33 eV. Within 1.5 eV of the Fermi level it is lowest (0.24) at −1.10 eV.", "The remaining notes are on the crystal's structure and ground state.", "Only some starts reach its moments, and DFT often gives such a metal moments that the real one lacks, so this one's may not be real."]}, "run_times": {"this_property": ["Our DFT code, r²SCAN single point with density of states, 2 runs (9 atoms, 8×8×8 k-mesh, 14×14×14 k-mesh for the density of states, spin-polarised): 2.2 to 3.3 min each on 16 vCPUs (Intel Xeon)."]}}